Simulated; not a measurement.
{"formula": "Li4Sr3Ge2N6", "space_group": "C2/m", "property": "electric field gradients and quadrupole couplings", "method": {"name": "r²SCAN", "program": "dft", "known_error": "In our tests on 74 crystals, 83 quadrupole couplings of various elements lay typically 10% from the measured ones, and within 25% four times in five, though small ones can be far off."}, "notes": ["The gradients are for atoms at rest. Vzz is the tensor's principal value of largest size. A coupling is the size of eQVzz/h, for the isotope's tabulated quadrupole moment Q (Stone, IAEA, INDC(NDS)-0833, 2021). A site's number counts its element's sites in the structure's order.", "The remaining notes are on the crystal's structure and ground state.", "The gap in r²SCAN is typically 20 to 30% too narrow, by our tests."], "caution": "Some of these results are doubtful; see the notes after them.", "values": {"sites": {"Li": {"Vzz_1e21_V_per_m2": 0.25, "asymmetry": 0.21, "isotope": "7Li", "quadrupole_coupling_size_MHz": 0.24, "highest_NQR_line_MHz": 0.121}, "Sr1": {"Vzz_1e21_V_per_m2": -11.3, "asymmetry": 0.59, "isotope": "87Sr", "quadrupole_coupling_size_MHz": 83.1, "highest_NQR_line_MHz": 13.5}, "Sr2": {"Vzz_1e21_V_per_m2": -7.72, "asymmetry": 0.98, "isotope": "87Sr", "quadrupole_coupling_size_MHz": 56.9, "highest_NQR_line_MHz": 8.7}, "Ge": {"Vzz_1e21_V_per_m2": 10.2, "asymmetry": 0.94, "isotope": "73Ge", "quadrupole_coupling_size_MHz": 48.2, "highest_NQR_line_MHz": 7.43}, "N1": {"Vzz_1e21_V_per_m2": -3.71, "asymmetry": 0.46, "Vzz_axis": "along b", "isotope": "14N", "quadrupole_coupling_size_MHz": 1.83, "highest_NQR_line_MHz": 1.58}, "N2": {"Vzz_1e21_V_per_m2": 3.93, "asymmetry": 0.3, "Vzz_axis": "towards a neighbouring Ge", "isotope": "14N", "quadrupole_coupling_size_MHz": 1.94, "highest_NQR_line_MHz": 1.6}}}, "structure": {"cell": {"a": 6.143, "b": 9.991, "c": 6.307, "beta": 91.36}, "sites": [["Li", "8j", 0.1371, 0.3207, 0.8811], ["Sr", "2a", 0, 0, 0], ["Sr", "4h", 0, 0.1901, 0.5], ["Ge", "4i", 0.388, 0, 0.6792], ["N", "4i", 0.3014, 0, 0.3694], ["N", "8j", 0.2039, 0.3441, 0.1982]], "relaxed_in": "r²SCAN", "starting_structure": "a measured one from the Crystallography Open Database"}, "ground_state": {"method": "r²SCAN", "program": "dft", "energy_above_hull_meV_per_atom": 0, "magnetic_order": "none"}, "notes_on_the_results": {"notes": ["By Löwdin's projections, N1's p orbital along the axis of Vzz holds 1.58 electrons, and the two across it 1.39 each on average; N2's p orbital along the axis of Vzz holds 1.38 electrons, and the two across it 1.57 each on average. These counts move charge from anions to cations, so they compare only between sites with like neighbours, and to about 0.03 electron. In our tests an imbalance of under 0.2 electron followed the gradient poorly.", "Where the asymmetry is near 1, Vzz's sign and axis say little."]}, "run_times": {"this_property": ["r²SCAN single point with electric field gradients (15 atoms, 192 k-points): 11 s on 4 vCPUs (AMD EPYC).", "r²SCAN single point (15 atoms, 192 k-points): 19 s on 4 vCPUs (AMD EPYC).", "Together these used 2.0 vCPU-minutes."]}}